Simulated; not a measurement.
{"formula": "Na2Ca4ZrNbSi4O17F", "space_group": "P2_1", "property": "relaxed structure and formation energy", "method": {"name": "r²SCAN", "program": "dft", "known_error": "On oxides and halides in our tests, it missed measured formation enthalpies by 0.07 eV per atom and volumes by 1% on average. Its competing phases and elements may have used any of our builds. Put on one zero, their energies agreed within 0.13 meV per atom in nine of ten, but about one magnetic run in fifty ended in another state."}, "notes": ["A learned potential took the relaxation's first steps, and DFT finished it. No distortion of lower symmetry was looked for, except any that an order of spins or orbitals brings, so the crystal may be unstable against one.", "The hull is built from a list of measured and predicted phases of these elements, in the same method. Most of those were relaxed by a learned potential and then loosely by DFT, which in a few left the potential's cell as it was.", "In our tests the cohesive energies of 22 transition metals missed by 0.4 eV per atom on average, and a compound carries its elements' errors in proportion.", "A label such as Na1 counts that element's sites, in the structure's order.", "The relaxed crystal is itself among the listed phases, one from the Materials Project.", "In a wide-gap oxide of Ti, V, Nb, Ta, Mo or W, the gap in r²SCAN is typically 0 to 15% below the measured edge of absorption, by our tests."], "caution": "Some of these results are doubtful; see the notes after them.", "values": {"formation_energy_eV_per_atom": -3.23, "energy_above_hull_meV_per_atom": 0, "cohesive_energy_eV_per_atom": 6.25, "band_gap_eV": 4.53, "gap_is_direct": true, "least_direct_gap_eV": 4.53, "density_g_per_cm3": 3.44, "volume_Å3_per_atom": 12.78, "magnetic_order": "none", "dimensions_of_bonding": 3, "is_polar": true, "nearest_neighbours_Å": {"Si–O": 1.6, "Nb–O": 1.83, "Zr–O": 2.07, "Na–F": 2.2, "Ca–F": 2.25, "Ca–O": 2.27}, "neighbours": {"Na1 and Na2": "1 F at 2.20 to 2.28 Å and 7 O at 2.28 to 3.00 Å", "Ca1": "8 O at 2.27 to 2.91 Å [distorted CaO₈ hexagonal bipyramid]", "Ca2": "1 F at 2.29 Å and 5 O at 2.29 to 2.58 Å [CaFO₅ octahedron, uneven bonds, angles 69 to 110°; 1 more O at 3.28 Å]", "Ca3": "6 O at 2.29 to 2.47 Å [CaO₆ octahedron, angles 70 to 110°; 1 more O at 3.25 Å]", "Ca4": "1 F at 2.25 Å and 6 O at 2.29 to 2.64 Å", "Zr": "6 O at 2.07 to 2.17 Å [ZrO₆ octahedron, angles 83 to 99°]", "Nb": "6 O at 1.83 to 2.27 Å [NbO₆ octahedron, uneven bonds, angles 78 to 101°]", "Si1, Si2, Si3 and Si4": "4 O at 1.60 to 1.66 Å [SiO₄ tetrahedron, angles 98 to 117°]", "O1": "1 Si at 1.60 Å, 2 Ca at 2.29 and 2.37 Å and 1 Na at 3.00 Å", "O2": "1 Nb at 1.83 Å, 1 Ca at 2.27 Å and 2 Na at 2.48 and 2.57 Å", "O3": "2 Si at 1.64 Å (158° apart), 1 Na at 2.72 Å and 1 Ca at 2.91 Å", "O4 and O6": "1 Si at 1.60 to 1.61 Å, 1 Na at 2.28 to 2.53 Å and 2 Ca at 2.29 to 2.35 Å", "O5": "2 Si at 1.64 and 1.66 Å (150° apart), 1 Ca at 2.54 Å and 1 Na at 2.65 Å", "O7": "1 Si at 1.64 Å, 1 Zr at 2.08 Å (Si–O–Zr 143°), 1 Na at 2.50 Å and 1 Ca at 2.59 Å", "O8 and O14": "1 Si at 1.61 to 1.62 Å, 1 Nb at 2.10 to 2.16 Å, 1 Ca at 2.38 to 2.40 Å and 1 Na at 2.59 to 2.84 Å", "O9 and O15": "1 Si at 1.61 to 1.63 Å, 1 Zr at 2.10 to 2.17 Å, 1 Ca at 2.42 to 2.45 Å and 1 Na at 2.81 to 2.97 Å", "O10": "1 Nb at 1.83 Å, 2 Ca at 2.29 and 2.38 Å and 1 Na at 2.43 Å", "O11": "1 Si at 1.63 Å, 1 Zr at 2.08 Å (Si–O–Zr 135°) and 1 Ca at 2.55 Å", "O12": "1 Si at 1.62 Å, 1 Nb at 2.27 Å and 2 Ca at 2.47 and 2.58 Å", "O13": "1 Si at 1.63 Å, 1 Zr at 2.07 Å (Si–O–Zr 153°) and 2 Ca at 2.62 and 2.64 Å", "O16": "1 Nb at 1.98 Å, 1 Zr at 2.07 Å (Nb–O–Zr 131°), 1 Ca at 2.49 Å and 1 Na at 2.56 Å", "O17": "1 Si at 1.60 Å and 3 Ca (2 at 2.34 and 1 at 2.58 Å)", "F": "2 Na at 2.20 and 2.28 Å and 2 Ca at 2.25 and 2.29 Å"}, "shortest_distances_of_other_pairs_Å": {"Na–Si": 3.1, "Ca–Si": 3.13, "Si–Si": 3.19, "Na–Nb": 3.28, "Ca–Nb": 3.35, "Nb–Si": 3.35, "Zr–Si": 3.44, "Na–Ca": 3.46, "Na–Na": 3.48, "Ca–Ca": 3.61, "Ca–Zr": 3.62, "Zr–Nb": 3.69, "Na–Zr": 3.74}, "lowest_mixture_of_other_formulas": [{"formula": "Ca7NbSi4O17F", "space_group": "Pc", "share_of_atoms": 0.5, "formation_energy_eV_per_atom": -3.344, "structure_is_from": "the Materials Project"}, {"formula": "Na2ZrSi2O7", "space_group": "P-1", "share_of_atoms": 0.2, "formation_energy_eV_per_atom": -3.004, "structure_is_from": "the Materials Project"}, {"formula": "Na2CaZrSi2O7F2", "space_group": "P2_1/c", "share_of_atoms": 0.125, "formation_energy_eV_per_atom": -3.254, "structure_is_from": "the Materials Project"}, {"formula": "NaNbO3", "space_group": "R3c", "share_of_atoms": 0.083, "formation_energy_eV_per_atom": -2.741, "structure_is_from": "the Materials Project"}, {"formula": "ZrSiO4", "space_group": "I4_1/amd", "share_of_atoms": 0.05, "formation_energy_eV_per_atom": -3.422, "structure_is_from": "the Materials Project"}, {"formula": "CaSiO3", "space_group": "P-1", "share_of_atoms": 0.042, "formation_energy_eV_per_atom": -3.277, "structure_is_from": "the Materials Project"}], "energy_above_that_mixture_meV_per_atom": -15}, "measured": ["Measured: volume 12.74 Å³/atom (diffraction)."], "structure": {"cell": {"a": 7.294, "b": 10.259, "c": 10.837, "beta": 108.96}, "sites": [["Na", "2a", 0.0524, 0, 0.3675], ["Na", "2a", 0.1874, 0.1492, 0.122], ["Ca", "2a", 0.0531, 0.3801, 0.3481], ["Ca", "2a", 0.1989, 0.7645, 0.1533], ["Ca", "2a", 0.2989, 0.262, 0.854], ["Ca", "2a", 0.4461, 0.4916, 0.6337], ["Zr", "2a", 0.4467, 0.8734, 0.658], ["Nb", "2a", 0.3037, 0.6346, 0.865], ["Si", "2a", 0.0648, 0.6943, 0.4391], ["Si", "2a", 0.135, 0.4464, 0.0721], ["Si", "2a", 0.3034, 0.956, 0.921], ["Si", "2a", 0.3756, 0.1952, 0.5665], ["O", "2a", 0.0194, 0.7193, 0.2864], ["O", "2a", 0.0641, 0.7022, 0.7777], ["O", "2a", 0.0795, 0.981, 0.9171], ["O", "2a", 0.1151, 0.3209, 0.9814], ["O", "2a", 0.1386, 0.2055, 0.524], ["O", "2a", 0.1521, 0.5524, 0.4903], ["O", "2a", 0.1816, 0.8182, 0.5256], ["O", "2a", 0.2021, 0.5794, 0.0178], ["O", "2a", 0.2716, 0.4192, 0.2219], ["O", "2a", 0.274, 0.4747, 0.7856], ["O", "2a", 0.2912, 0.9586, 0.7678], ["O", "2a", 0.3795, 0.8169, 0.9899], ["O", "2a", 0.4092, 0.3007, 0.4633], ["O", "2a", 0.4191, 0.0819, 0.9961], ["O", "2a", 0.4275, 0.0471, 0.5402], ["O", "2a", 0.4558, 0.6988, 0.7557], ["O", "2a", 0.4784, 0.2524, 0.71], ["F", "2a", 0.2432, 0.9699, 0.2396]], "relaxed_in": "r²SCAN", "before_relaxation": {"source": "a calculated one from the Materials Project", "space_group": "P2_1", "cell": {"a": 7.378, "b": 10.401, "c": 10.964, "beta": 108.92}, "sites": [["Na", "2a", 0.0526, 0, 0.3676], ["Na", "2a", 0.1877, 0.151, 0.1218], ["Ca", "2a", 0.0522, 0.38, 0.3474], ["Ca", "2a", 0.1997, 0.7663, 0.1548], ["Ca", "2a", 0.2992, 0.2651, 0.855], ["Ca", "2a", 0.4437, 0.4943, 0.6326], ["Zr", "2a", 0.4467, 0.8743, 0.6578], ["Nb", "2a", 0.3043, 0.6361, 0.8662], ["Si", "2a", 0.0639, 0.6952, 0.4386], ["Si", "2a", 0.1347, 0.4477, 0.0727], ["Si", "2a", 0.3026, 0.9571, 0.9204], ["Si", "2a", 0.3751, 0.1965, 0.5669], ["O", "2a", 0.0177, 0.7226, 0.2865], ["O", "2a", 0.0638, 0.7031, 0.7782], ["O", "2a", 0.0783, 0.9825, 0.9149], ["O", "2a", 0.1131, 0.3237, 0.9805], ["O", "2a", 0.1381, 0.2065, 0.5228], ["O", "2a", 0.1503, 0.5531, 0.4878], ["O", "2a", 0.1821, 0.8175, 0.5259], ["O", "2a", 0.2023, 0.581, 0.02], ["O", "2a", 0.2711, 0.4184, 0.2218], ["O", "2a", 0.2746, 0.476, 0.7859], ["O", "2a", 0.2911, 0.9575, 0.7676], ["O", "2a", 0.379, 0.8193, 0.991], ["O", "2a", 0.4095, 0.3012, 0.4638], ["O", "2a", 0.4169, 0.0838, 0.9937], ["O", "2a", 0.4279, 0.0487, 0.5413], ["O", "2a", 0.4557, 0.6999, 0.756], ["O", "2a", 0.4764, 0.254, 0.7101], ["F", "2a", 0.2468, 0.9714, 0.2412]]}}, "notes_on_the_results": {"notes": ["Through its 7 O and 1 F, Na1 shares edges with 1 Na, 6 Ca, 1 Zr, 1 Nb and 3 Si. Through its 7 O and 1 F, Na2 shares edges with 1 Na, 4 Ca, 1 Zr, 2 Nb and 3 Si, and corners with 2 Ca. Through its 5 to 8 O and 0 to 1 F, each Ca shares edges with 2 to 3 Na, 1 to 3 Ca, 0 to 2 Zr, 0 to 1 Nb and 0 to 4 Si, and corners with 0 to 1 Na, 0 to 1 Zr, 0 to 1 Nb and 1 to 5 Si. Through its 6 O, Zr shares edges with 2 Na and 3 Ca, and corners with 1 Ca, 1 Nb and 5 Si. Through its 6 O, Nb shares edges with 3 Na and 3 Ca, and corners with 2 Ca, 1 Zr and 3 Si. Through its 4 O, each Si shares edges with 1 to 2 Na and 1 to 2 Ca, and corners with 3 to 4 Ca, 1 to 2 Zr, 0 to 2 Nb and 1 Si (Si–O–Si 150 to 158°).", "The formation energy is relative to bcc Na, fcc Ca, ω-Zr (lower in r²SCAN than its usual form), bcc Nb, diamond Si, O₂ molecules and F₂ molecules.", "Learned potentials relaxed some other structures of this formula and put them higher, and DFT didn't calculate them, so one may still be lower.", "No moments survive from a start with parallel spins.", "The band gap is direct, at the zone-boundary point k = (0.5, 0, −0.5). The conduction bands are as low at the zone-boundary point k = (0, 0, 0.5), to within 0.01 eV. Here k is in the reciprocal axes of the conventional cell."]}, "run_times": {"relaxation_and_ground_state": ["The learned potential PET-MAD, first guess at the structure, which DFT may not use (60 atoms): 41 s on 4 vCPUs (AMD EPYC).", "r²SCAN single point, 2 runs (60 atoms): 33 s (48 k-points) and 38 s (20 k-points, spin-polarised) on 16 vCPUs (AMD EPYC).", "r²SCAN relaxation (60 atoms, 20 k-points, 6 steps): 41 s on 16 vCPUs (AMD EPYC).", "r²SCAN single point with band energies, 2 runs (60 atoms, 20 k-points): 37 s (bands at 20 k-points) and 71 s (bands at 62 k-points) on 16 vCPUs (AMD EPYC).", "Together these used 61 vCPU-minutes."]}}